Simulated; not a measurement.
{"formula": "MgTa4Pt5", "space_group": "P4/mmm", "property": "plasma frequency and Fermi velocity", "method": {"name": "r²SCAN", "program": "The DFT code and BoltzTraP2 26.3.1", "known_error": "In our tests on 28 metals, its plasma frequencies missed the measured ones by 13% in the median and were mostly too high, most of all in the magnets Fe and FeSn, at 1.7 and 2.6 times the measured."}, "notes": ["BoltzTraP2 interpolated the bands from 2200 irreducible k-points. The sums over the Fermi surface are at 300 K, without spin–orbit coupling. The plasma frequency is Drude's, unscreened. All electrons are taken to have one mean free path λ, which isn't calculated. Correlations that make electrons heavier are left out."], "structure": {"cell": {"a": 2.829, "c": 19.987}, "sites": [["Mg", "1a", 0, 0, 0], ["Ta", "2g", 0, 0, 0.1943], ["Ta", "2g", 0, 0, 0.3983], ["Pt", "1d", 0.5, 0.5, 0.5], ["Pt", "2h", 0.5, 0.5, 0.0964], ["Pt", "2h", 0.5, 0.5, 0.296]], "relaxed_in": "r²SCAN", "starting_structure": "a calculated one from the Alexandria database"}, "values": {"plasma_frequency_eV": 5.2, "rms_fermi_velocity_1e5_m_per_s": 6.62, "resistivity_times_mean_free_path_1e-16_ohm_m2": 12.8, "lowest_plasma_frequency_eV": 3.23, "highest_plasma_frequency_eV": 5.94, "resistivity_times_mean_free_path_along_best_axis_1e-16_ohm_m2": 9.95, "resistivity_times_mean_free_path_along_worst_axis_1e-16_ohm_m2": 30.1}, "ground_state": {"method": "r²SCAN", "program": "dft", "energy_above_hull_meV_per_atom": 5, "magnetic_order": "none"}, "notes_on_the_results": {"notes": ["The plasma frequency is 5.94 eV in the ab plane and 3.23 along c, with a root mean square of 5.20. On their own k-mesh, these sums have 0.38 states per eV and atom at the Fermi level.", "The resistivity times λ is 9.95 × 10⁻¹⁶ Ω m² in the ab plane and 30.1 along c, with a harmonic mean of 12.8."]}, "run_times": {"this_property": ["r²SCAN single point with band energies (10 atoms, 288 k-points, bands at 70 k-points): 21 s on 4 vCPUs (AMD EPYC).", "r²SCAN single point with band energies, 10 runs (10 atoms, 288 k-points): from 10 s (bands at 155 k-points) to 21 s (bands at 733 k-points) on 16 vCPUs (AMD EPYC), summing to 2.8 min.", "BoltzTraP2, band interpolation and Boltzmann transport, 5 runs (10 atoms): from 12 s (15 bands, 338 irreducible k-points) to 38 s (15 bands, 2,200 irreducible k-points) on 4 vCPUs (AMD EPYC), summing to 92 s.", "Together these used 52 vCPU-minutes."]}}